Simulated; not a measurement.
{"formula": "LaIrPtGa2", "space_group": "P4/nmm", "property": "Mössbauer parameters", "of": {"nucleus": "193Ir"}, "method": {"name": "r²SCAN", "program": "dft", "known_error": "These runs use's own PAW data, which differ from the ground state's."}, "notes": ["Spin–orbit coupling is left out, which can move the gradients at and beside Ir and Pt. In our tests it moved some heavy elements' by next to nothing, and Bi's in Bi₂Se₃ by over half."], "structure": {"origin_choice": 2, "cell": {"a": 4.343, "c": 10.17}, "sites": [["La", "2c", 0.25, 0.25, 0.2392], ["Ir", "2a", 0.75, 0.25, 0], ["Pt", "2c", 0.25, 0.25, 0.6308], ["Ga", "2b", 0.75, 0.25, 0.5], ["Ga", "2c", 0.25, 0.25, 0.8782]], "relaxed_in": "r²SCAN", "starting_structure": "a calculated one from the Open Quantum Materials Database"}, "values": {"sites": {"Ir": {"isomer_shift_mm_per_s": -0.05, "quadrupole_splitting_mm_per_s": 3.62, "Vzz_1e21_V_per_m2": 23.5, "asymmetry": 0, "Vzz_axis": "along c"}}}, "ground_state": {"method": "r²SCAN", "program": "dft", "energy_above_hull_meV_per_atom": 0, "magnetic_order": "none"}, "notes_on_the_results": {"notes": ["The parameters are for atoms at rest. Velocities are for the γ ray of 73 keV. The splitting has the sign of eQVzz, for the ground level's tabulated quadrupole moment Q of +751 mb (Stone, IAEA, INDC(NDS)-0833, 2021).", "By Löwdin's projections in the DFT code, Ir's d orbitals hold 8.09 electrons, and dxy + dx²−y² − (dxz + dyz)/2 − dz² is −0.19, with z along the axis of Vzz. These counts move charge from anions to cations, so they compare only between sites with like neighbours, and to about 0.03 electron. A positive imbalance makes Vzz more positive, but uneven p orbitals, which aren't counted, often outweigh it.", "The isomer shift is against Ir metal, from the density at the nucleus by a straight line that is fitted to the measured shifts of 7 sites. So few sites make the known error itself unsure, and five of them are complex ions, which we calculated in salts of our own choice."]}, "run_times": {"this_property": ["r²SCAN single point with electric field gradients (10 atoms, 2,048 k-points): 84 s on 4 vCPUs (Intel Xeon).", "r²SCAN single point with electric field gradients on a coarser k-mesh as a check (10 atoms, 968 k-points): 64 s on 4 vCPUs (Intel Xeon).", "r²SCAN single point (10 atoms, 486 k-points): 33 s on 4 vCPUs (AMD EPYC).", "Together these used 12 vCPU-minutes."]}}